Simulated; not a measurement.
{"title": "On amorphous GaF₃, one Ga atom takes 1 Me₂amd in exchange for the surface's halide", "sort": "ligand exchange", "process": "A model of a step in thermal atomic layer etching. Materials and reagents are varied systematically, so this pair needn't be a known or workable etch.", "surface": "amorphous GaF₃. The reacting atom is one of the top Ga atoms, chosen for its low coordination. It starts with 5 F as neighbours, of which 1 F is terminal.", "notation": "Each energy is that of its equation's right side less the left, so it's negative where energy is released. What isn't in square brackets is a gas. Me₂amd is N,N'-dimethylacetamidinate.", "series": [{"series": "On fluorides and fluorinated surfaces, a metal atom takes 1 Me₂amd in exchange for the surface's halide", "what_changes": "the surface", "here": "amorphous GaF₃"}, {"series": "On surfaces of GaF₃, a metal atom takes 1 Me₂amd in exchange for the surface's halide", "what_changes": "the face or the site", "here": "amorphous GaF₃"}, {"series": "On amorphous GaF₃, one Ga atom takes 1 of an anionic ligand in exchange for the surface's halide", "what_changes": "the ligand", "here": "Me₂amd"}, {"series": "On amorphous GaF₃, one Ga atom takes one Me₂amd after another", "what_changes": "their number", "here": 1}], "method": {"slab": "The slab is the lowest of 16 melts that were quenched within about 25 ps by the learned potential PET-MAD with D3(BJ). Both its sides were relaxed in r²SCAN+rVV10 before its lowest atoms were held. For this record DFT relaxed all but the 37 held atoms of the slab's 96 (Ga₂₄F₇₂), in a periodic cell of 11.80 by 11.80 Å at 90° (1.39 nm²) that is 30 Å high.", "dft": "Plane-wave PAW DFT in our DFT code, with a cutoff of 570 eV (around which the plane waves fade out), the Γ point alone, Gaussian smearing of 0.02 eV and a dipole correction. Each gas is one molecule in a box, at the same cutoff. Structures were converged on r²SCAN+rVV10's own forces, to 0.03 eV/Å unless a doubt says otherwise, by our optimiser, in which a learned potential only chooses the next point. Each energy is then a single point with a search for lower electronic states, magnetic ones included. The values in HSE06-D3(BJ), rev-vdW-DF2, RPBE and ωB97M-V are such single points on r²SCAN+rVV10's structures, and not those methods' own minima or saddles. RPBE has no dispersion term, so can put a state that dispersion binds, as it does a large adsorbed molecule, far too high.", "search": "Each changed surface was searched with the potential PET-MAD-S 1.6, learned from r²SCAN without spin, with D3(BJ) added, in 144 to 672 relaxations from random starts, short hot dynamics, ligands placed anew and hops of anions. Only forms in which every ligand is whole and bonded to the reacting atom, and no other metal atom has moved by over 1.6 Å, were counted. Those counts include a deeper search, from new starts and with more moves of anions, for the surface without its Ga atom and 3 F. The vacancy was also searched without the limit on moves. Molecules' shapes and spins were searched with the learned potential OrbMol-v2. DFT relaxed the lowest one or few of each, and its own lowest is given. A lower form may exist."}, "known_errors": ["This sort missed our check against the temperatures at which chlorosilanes and TiCl₄ begin to etch fluoride powders, which tests only an order. Over 17 cases, the energy of an atom's whole removal from one flat face in r²SCAN+rVV10 put 28 of 38 like pairs (74%) in the measured order, where the mark was 75% and chance gives 50%. Those cases rest on seven slabs, and no other ligand or sort of surface was tested.", "A search with twice the effort and another seed led DFT to a form of one of the changed surfaces over 0.1 eV lower in 11 of 46 repeated cases (by up to 1.33 eV). Those repeats were made without any deeper search. On halides, slabs with 1.5 to 2.1 times the atoms changed 12 cases' energies by 0.076 eV on average (2.1% of their mean size), and by at most 0.22. VASP, on the same structures and where it found the same total moments, changed 26 cases' energies by 0.035 eV on average (1.3% of their mean size), and by at most 0.18. A finer k-mesh changed 24 cases' energies by 0.007 eV on average (0.2% of their mean size), and by at most 0.08.", "With two or more ligands on the atom, one search alone can miss a far lower form. ", "Molecules and crystals passed our check of the changes between like cases, against measured or tabulated enthalpies, which include the vibrations that these energies lack. r²SCAN+rVV10's mean errors, with their shares of the enthalpies' mean size, were 0.17 eV (5%) for 19 sublimations of halides, 0.10 eV (9%) for 13 gaseous dimers and adducts, 0.31 eV (33%) for 9 gas reactions that each exchange two to four F for Cl (half of it from InF₃ alone) and 0.33 eV (35%) for 4 reactions that form gaseous acetylacetonates. In the first two groups its values mostly lie above the enthalpies. On r²SCAN+rVV10's structures the four shares were 4, 8, 50 and 52% in HSE06-D3(BJ); 11, 10, 39 and 46% in rev-vdW-DF2; 43, 42, 41 and 53% in RPBE; 4, 5, 35 and 24% in ωB97M-V.", "Energies are electronic ones, extrapolated to no smearing, with no zero-point, thermal or entropy terms and no spin–orbit coupling. They hold for this slab and coverage, and the slab's size wasn't varied for this case.", "These are differences between minima. No barrier was calculated, nor any decomposition of the ligands, and each gas is the one written molecule, though some would condense or form larger ones."], "doubts": ["An amorphous surface has many unlike sites, and this is one site of one small model."], "values": [{"quantity": "energy to take up the last ligand from its acid", "definition": "[the starting surface] + H(Me₂amd) → [the surface with 1 Me₂amd on its Ga atom and 1 F fewer] + HF", "eV": {"r²SCAN+rVV10": -0.77, "HSE06-D3(BJ)": -0.83, "rev-vdW-DF2": -0.8, "RPBE": -0.3, "ωB97M-V": -0.79}, "agreement": "The 4 methods with dispersion agree on the sign, and span 0.06 eV, or 8% of r²SCAN+rVV10's value. RPBE, without dispersion, has the same sign as r²SCAN+rVV10."}, {"quantity": "energy for the atom to leave with its ligands", "definition": "[the surface with 1 Me₂amd on its Ga atom and 1 F fewer] → [the surface without its Ga atom and 3 F] + GaF₂(Me₂amd)", "eV": {"r²SCAN+rVV10": 3.13, "HSE06-D3(BJ)": 2.84, "rev-vdW-DF2": 2.59, "RPBE": 1.48, "ωB97M-V": 3.05}, "agreement": "The 4 methods with dispersion agree on the sign, and span 0.54 eV, or 17% of r²SCAN+rVV10's value. RPBE, without dispersion, has the same sign as r²SCAN+rVV10."}, {"quantity": "energy for the atom to leave as its plain halide", "definition": "[the starting surface] → [the surface without its Ga atom and 3 F] + GaF₃", "eV": {"r²SCAN+rVV10": 3.1, "HSE06-D3(BJ)": 2.78, "rev-vdW-DF2": 2.46, "RPBE": 1.69, "ωB97M-V": 2.98}, "agreement": "The 4 methods with dispersion agree on the sign, and span 0.64 eV, or 21% of r²SCAN+rVV10's value. RPBE, without dispersion, has the same sign as r²SCAN+rVV10."}, {"quantity": "energy of the whole removal from this site", "definition": "[the starting surface] + H(Me₂amd) → [the surface without its Ga atom and 3 F] + GaF₂(Me₂amd) + HF", "eV": {"r²SCAN+rVV10": 2.37, "HSE06-D3(BJ)": 2.01, "rev-vdW-DF2": 1.78, "RPBE": 1.18, "ωB97M-V": 2.26}, "agreement": "The 4 methods with dispersion agree on the sign, and span 0.59 eV, or 25% of r²SCAN+rVV10's value. RPBE, without dispersion, has the same sign as r²SCAN+rVV10."}, {"quantity": "energy of the vacancy's healing", "definition": "[the surface without its Ga atom and 3 F] → [the surface without its Ga atom and 3 F, with its other metal atoms free to change sites]", "eV": {"HSE06-D3(BJ)": 0.04, "rev-vdW-DF2": -0.03, "RPBE": 0.35}}], "notes": ["The energies of leaving and removal are to the vacancy at the atom's own site. Adding the energy of healing gives them once its neighbours have moved."], "states": {"about": "All of these are r²SCAN+rVV10's, unless a key names another method. An atom's number is its place in the cell, and a bonded neighbour is any atom within about 1.3 times the sum of the covalent radii. A slab's gap and edges are those of the whole thin slab at its k-points, surface states and underside included, so they aren't the material's own. Where a molecule has no bound empty level, its LUMO is a state of its box. The dipole is the whole cell's, and is positive where its positive end is on top. Numbers differ from state to state. Positions are those of the reacting atom, its ligands and their bonded neighbours, or of the atoms around a vacancy, with the vacuum along +z.", "each": [{"state": "the starting surface", "formula": "Ga₂₄F₇₂", "bonded_neighbours_Å": {"Ga78": "F61 1.71, F7 1.83, F3 1.85, F26 1.97, F21 2.09"}, "bonds_that_tie_it_to_the_surface_Å": {"Ga78": [1.83, 1.85, 1.97, 2.09]}, "bader_charges_e": {"Ga78": 2.18}, "gap_eV": {"r²SCAN+rVV10": 4.3, "HSE06-D3(BJ)": 5.83}, "band_edges_from_the_vacuum_eV": {"r²SCAN+rVV10": {"highest_filled": -9.67, "lowest_empty": -5.37}, "HSE06-D3(BJ)": {"highest_filled": -10.86, "lowest_empty": -5.03}}, "dipole_e_Å": -0.21, "positions_Å": "F3 10.85 13.20 14.42; F7 8.50 12.63 12.60; F21 9.53 10.95 14.22; F26 8.63 14.87 13.99; F61 8.07 12.76 15.72; Ga78 9.02 12.97 14.32"}, {"state": "the surface with 1 Me₂amd on its Ga atom and 1 F fewer", "formula": "Ga₂₄C₄H₉N₂F₇₁", "other_starts_relaxed_by_dft_lie_higher_by_eV": [0.01, 0.02, 0.04], "bonded_neighbours_Å": {"Ga77": "F7 1.88, F3 1.94, F26 2.11, F21 2.19, N100 1.94, N96 1.97, C98 2.38"}, "bonds_that_tie_it_to_the_surface_Å": {"Ga77": [1.88, 1.94, 2.11, 2.19]}, "ligands'_bonds_to_metal_atoms_Å": ["Me₂amd: N96–Ga77 1.97, C98–Ga77 2.38, N100–Ga77 1.94"], "rise_from_its_starting_place_Å": 0.19, "bader_charges_e": {"Ga77": 2.03, "N96": -1.33, "N100": -1.32, "sum over the ligands": -0.4}, "gap_eV": {"r²SCAN+rVV10": 1.78, "HSE06-D3(BJ)": 2.75}, "band_edges_from_the_vacuum_eV": {"r²SCAN+rVV10": {"highest_filled": -5.69, "lowest_empty": -3.91}, "HSE06-D3(BJ)": {"highest_filled": -6.31, "lowest_empty": -3.55}}, "dipole_e_Å": 0.91, "positions_Å": "F3 10.81 13.14 14.34; F7 8.52 12.68 12.68; F21 9.49 10.84 14.28; F26 8.49 14.95 14.06; Ga77 8.89 12.93 14.51; N96 7.22 12.43 15.44; C97 6.01 11.65 15.31; C98 7.68 12.99 16.56; C99 6.91 13.16 17.82; N100 8.93 13.40 16.40; C101 9.62 14.37 17.22; H102 6.21 10.81 14.64; H103 5.68 11.24 16.26; H104 5.20 12.24 14.88; H105 6.63 14.21 17.92; H106 7.51 12.89 18.68; H107 5.99 12.57 17.82; H108 10.69 14.15 17.22; H109 9.48 15.39 16.84; H110 9.27 14.33 18.26"}, {"state": "H(Me₂amd)", "formula": "C₄H₁₀N₂", "other_starts_relaxed_by_dft_lie_higher_by_eV": [0.05], "bonded_neighbours_Å": {"H1": "N2 1.00"}, "bader_charges_e": {"H1": 0.39, "N6": -1.24}}, {"state": "HF", "formula": "HF", "bonded_neighbours_Å": {"H1": "F2 0.92"}, "bader_charges_e": {"H1": 0.72, "F2": -0.72}}, {"state": "the surface without its Ga atom and 3 F", "formula": "Ga₂₃F₆₉", "other_starts_relaxed_by_dft_lie_higher_by_eV": [0.23, 0.3, 0.41, 0.44], "bonded_neighbours_Å": {"F7": "Ga89 1.86, Ga78 1.90", "Ga89": "F20 1.72, F7 1.86, F27 1.88, F69 1.89, F19 1.99", "F20": "Ga89 1.72", "Ga85": "F19 1.84, F14 1.89, F2 1.89, F27 1.91, F42 1.91, F36 1.92", "F58": "Ga88 1.86, Ga91 2.01", "Ga88": "F58 1.86, F56 1.89, F51 1.90, F52 1.90, F45 1.91, F43 1.96", "Ga92": "F10 1.86, F34 1.87, F14 1.88, F21 1.88, F68 1.89, F35 1.91", "Ga91": "F3 1.72, F35 1.82, F56 1.90, F9 1.92, F58 2.01"}, "gap_eV": {"r²SCAN+rVV10": 4.92, "HSE06-D3(BJ)": 6.46}, "dipole_e_Å": 0.08, "positions_Å": "F7 -3.28 12.75 12.70; F20 -2.81 10.22 14.37; F58 -3.28 16.38 13.69; Ga85 0.28 12.53 12.82; Ga88 -4.76 16.15 12.58; Ga89 -2.33 11.18 13.03; Ga91 -2.24 17.69 12.59; Ga92 -0.26 15.35 10.89"}, {"state": "GaF₂(Me₂amd)", "formula": "GaC₄H₉N₂F₂", "bonded_neighbours_Å": {"Ga1": "F3 1.75, F2 1.75, N4 1.96, N8 1.96, C6 2.38"}, "bader_charges_e": {"Ga1": 1.96, "F2": -0.74, "F3": -0.74, "N4": -1.34, "N8": -1.34}, "homo_lumo_gap_eV": {"r²SCAN+rVV10": 4.6, "HSE06-D3(BJ)": 5.57}, "positions_Å": "Ga1 7.92 10.41 8.91; F2 8.85 11.78 9.47; F3 6.37 10.86 8.24; N4 8.90 8.96 8.01; C5 9.62 8.57 6.83; C6 8.68 8.16 9.05; C7 9.17 6.75 9.11; N8 7.98 8.77 10.00; C9 7.59 8.18 11.25; H10 10.64 8.25 7.06; H11 9.12 7.76 6.29; H12 9.69 9.43 6.16; H13 8.84 6.25 10.02; H14 8.82 6.20 8.24; H15 10.26 6.74 9.08; H16 8.45 7.89 11.86; H17 6.95 7.30 11.11; H18 7.02 8.91 11.82"}, {"state": "GaF₃", "formula": "GaF₃", "bonded_neighbours_Å": {"Ga1": "F4 1.72, F2 1.72, F3 1.72"}, "bader_charges_e": {"Ga1": 2.07, "F4": -0.69}}, {"state": "the surface without its Ga atom and 3 F, with its other metal atoms free to change sites", "formula": "Ga₂₃F₆₉", "other_starts_relaxed_by_dft_lie_higher_by_eV": [0.0, 0.36, 0.37, 0.51], "bonded_neighbours_Å": {"F3": "Ga85 1.89, Ga89 1.92", "F7": "Ga89 1.87, Ga78 1.89", "Ga89": "F20 1.72, F7 1.87, F36 1.90, F3 1.92, F69 1.92", "F20": "Ga89 1.72", "F58": "Ga88 1.88, Ga91 1.97", "Ga88": "F58 1.88, F51 1.88, F56 1.90, F45 1.91, F52 1.92, F43 1.93", "Ga79": "F36 1.85, F32 1.90, F48 1.90, F33 1.91, F19 1.94, F27 2.00", "Ga92": "F34 1.86, F10 1.87, F21 1.87, F14 1.88, F68 1.88, F35 1.92"}, "gap_eV": {"r²SCAN+rVV10": 4.79, "HSE06-D3(BJ)": 6.33}, "dipole_e_Å": 0.28}]}, "run_times": ["r²SCAN+rVV10 relaxation in our DFT code, with the learned potential PET-MAD choosing the steps, 15 runs (92 to 110 atoms): 38 to 183 s each on 16 vCPUs (AMD EPYC, Intel Xeon).", "r²SCAN+rVV10 single point in our DFT code, with a search for lower electronic states, 15 runs (92 to 110 atoms): 47 to 221 s each on 16 vCPUs (AMD EPYC, Intel Xeon).", "search for low forms with the learned potential PET-MAD and D3(BJ), 6 runs (92 to 110 atoms): 1,043 to 5,409 s each on 16 vCPUs (AMD EPYC, Intel Xeon).", "rev-vdW-DF2 single point in our DFT code, with a search for lower electronic states, 4 runs (92 to 110 atoms): 33 to 114 s each on 16 vCPUs (AMD EPYC, AMD EPYC 9755, Intel Xeon).", "RPBE single point in our DFT code, with a search for lower electronic states, 4 runs (92 to 110 atoms): 45 to 163 s each on 16 vCPUs (Intel Xeon).", "HSE06-D3(BJ) single point in our DFT code, with a search for lower electronic states, 3 runs (92 to 96 atoms): 14 to 22 s each on one H100.", "ωB97M-V single point in our DFT code, with a search for lower electronic states, 3 runs (92 to 96 atoms): 26 to 29 s each on one H100.", "HSE06-D3(BJ) single point in our DFT code, with a search for lower electronic states (110 atoms): 288 s on 16 vCPUs (AMD EPYC).", "ωB97M-V single point in our DFT code, with a search for lower electronic states (110 atoms): 1,652 s on 16 vCPUs (Intel Xeon).", "search for a molecule's low forms with the learned potential OrbMol-v2, 4 runs (2 to 18 atoms): 16 to 81 s each on 8 vCPUs (AMD EPYC).", "r²SCAN+rVV10 relaxation of a molecule in our DFT code, with the learned potential OrbMol-v2 choosing the steps, 5 runs (2 to 18 atoms): 12 to 36 s each on 16 vCPUs (AMD EPYC, Intel Xeon).", "r²SCAN+rVV10 single point of a molecule in our DFT code, with a search for lower electronic states, 4 runs (2 to 16 atoms): 29 to 47 s each on 8 vCPUs (AMD EPYC).", "rev-vdW-DF2 single point of a molecule in our DFT code, with a search for lower electronic states, 3 runs (2 to 16 atoms): 18 to 47 s each on 8 vCPUs (AMD EPYC).", "RPBE single point of a molecule in our DFT code, with a search for lower electronic states, 3 runs (2 to 16 atoms): 9 to 29 s each on 8 vCPUs (AMD EPYC).", "HSE06-D3(BJ) single point of a molecule in our DFT code, with a search for lower electronic states, 2 runs (16 to 18 atoms): 27 to 115 s each on 16 vCPUs (AMD EPYC, Intel Xeon).", "ωB97M-V single point of a molecule in our DFT code, with a search for lower electronic states, 2 runs (16 to 18 atoms): 129 to 269 s each on 16 vCPUs (AMD EPYC, Intel Xeon).", "HSE06-D3(BJ) single point of a molecule in our DFT code, with a search for lower electronic states, 2 runs (2 to 4 atoms): 19 to 23 s each on 8 vCPUs (AMD EPYC).", "ωB97M-V single point of a molecule in our DFT code, with a search for lower electronic states, 2 runs (2 to 4 atoms): 61 to 66 s each on 8 vCPUs (AMD EPYC).", "r²SCAN+rVV10 single point of a molecule in our DFT code, with a search for lower electronic states (18 atoms): 50 s on 16 vCPUs (AMD EPYC).", "rev-vdW-DF2 single point of a molecule in our DFT code, with a search for lower electronic states (18 atoms): 38 s on 16 vCPUs (Intel Xeon).", "RPBE single point of a molecule in our DFT code, with a search for lower electronic states (18 atoms): 18 s on 16 vCPUs (Intel Xeon)."]}